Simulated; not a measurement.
{"formula": "K4(H2P2O7)2·H2O", "space_group": "C2/c", "property": "point defect", "of": {"defect": "interstitial Li"}, "method": {"name": "r²SCAN supercell at one k-point, searched from several starting structures in PBEsol, corrected for its size, and set against HSE06's band edges", "program": "VASP 6.6.1, with our DFT code for the band edges and the permittivity, and pydefect 0.10.1 for the correction"}, "notes": ["Charges from +1 to −1 were calculated, in a supercell of 116 atoms whose images lie 9.7 Å apart. There, at one mean-value k-point, away from Γ, VASP relaxed eight defect structures with PBEsol, and then, with r²SCAN, the best at each charge that the defect held. A relaxation stops, often at its first step in the second functional, once it is predicted to gain under 4 meV more in the first or 8 meV in the second, and that gain is counted. One that runs out of steps may have up to 50 meV left. The size correction (after Kumagai and Oba) uses a static permittivity of 5.0 to 5.6 by axis.", "Only its likeliest places were calculated, so a lower one may have been missed. Only the nearest neighbours are listed, so longer bonds may be left out. HSE06 often makes so wide a gap too narrow, by a few tenths of an eV or, in the widest, by over 2 eV, so levels may lie further from one edge or both than is given, and one just inside the true gap may be missed. The edges' error also passes into the formation energies of charged states, and of those with a shallow or localised carrier.", "The remaining notes are on the crystal's structure and ground state.", "The gap in r²SCAN is typically 20 to 30% too narrow, by our tests."], "caution": "Some of these results are doubtful; see the notes after them.", "structure": {"cell": {"a": 18.031, "b": 6.925, "c": 14.262, "beta": 121.07}, "sites": [["K", "8f", 0.0164, 0.2233, 0.3961], ["K", "8f", 0.2232, 0.4079, 0.3711], ["H", "8f", 0.0494, 0.4122, 0.7868], ["H", "8f", 0.0911, 0.2983, 0.65], ["H", "8f", 0.1461, 0.2398, 0.9665], ["P", "8f", 0.1409, 0.0937, 0.7846], ["P", "8f", 0.1697, 0.4456, 0.0939], ["O", "4e", 0, 0.5009, 0.25], ["O", "8f", 0.0828, 0.1565, 0.6608], ["O", "8f", 0.1112, 0.4856, 0.1377], ["O", "8f", 0.1142, 0.1009, 0.3003], ["O", "8f", 0.148, 0.2394, 0.0389], ["O", "8f", 0.1444, 0.2548, 0.8581], ["O", "8f", 0.1751, 0.4044, 0.5224], ["O", "8f", 0.2354, 0.0826, 0.7962]], "relaxed_in": "r²SCAN", "starting_structure": "a calculated one from the Materials Project"}, "values": {"host_band_gap_eV": 7.12, "stable_charges": [1, 0], "further_charges_may_be_stable": true, "transition_levels": [{"charges": "+1/0", "above_valence_band_eV": null, "below_conduction_band_eV": null}], "formation_energy_with_fermi_level_at_valence_band_top_eV": {"+1": -2.37, "0": null}, "formation_energy_with_fermi_level_in_mid_gap_eV": 1.19, "growth_for_these_energies": {"favours_the_defect": "most", "chemical_potentials_from_elements_at_0_K_eV": {"Li": -3.08}, "in_equilibrium_with": ["the phases into which the crystal would decompose, in its place", "H₂ gas at 1000 K and 1 bar", "solid KPO₃ from the Materials Project", "solid KH₂PO₄ from the Materials Project", "solid K₂Li₂P₂O₇ from OQMD"]}}, "ground_state": {"method": "r²SCAN", "program": "our DFT code", "energy_above_hull_meV_per_atom": 14, "magnetic_order": "none"}, "notes_on_the_results": {"notes": ["Aligned by the mean electrostatic potential, HSE06's valence-band top lies 0.83 eV below r²SCAN's, and its conduction-band bottom 0.28 eV above r²SCAN's, whose gap is 6.01 eV with the supercell's settings. Unless it is said below, a deep level stays put while those edges move, so its depth changes by that edge's shift.", "The level (+1/0) isn't settled: at a charge of 0, no state was found that holds its electron, but with a calculated band mass of 0.53 free-electron masses that would be bound too tightly for a hydrogen-like model. It isn't known whether the defect can turn negative.", "At a charge of +1, it has 3 O at 1.84 Å, and 2 K atoms have moved 0.9 Å away from it.", "These energies put the crystal 14 meV per atom above its competing phases of other formulas, which is within the functional's error, so it is taken as level with them, which narrows the chemical potentials' range or fixes them. From its element at 0 K, whatever else that would form, it costs 3.08 eV less.", "These further numbers aren't settled. By r²SCAN's own states, at +1, 0 and −1, (+1/0) lies 0.15 eV inside the conduction band.", "These numbers aren't settled, and are only for information. With the Fermi level at the valence-band top, the formation energy came out at 4.50 eV or less at a charge of 0. A bound isn't a run's energy, but that of the next charge with a weakly bound carrier added.", "With the Fermi level at the valence-band top, the formation energy is 12.84 eV at a charge of −1. By these runs that charge is never stable, and in a larger cell the defect may not keep it.", "H₂ and O₂ are taken as no richer than at 1000 K and 1 bar, and all else is at 0 K. With the Fermi level less than 2.37 eV above the valence-band top its energy is below zero, so it would form until it had pushed the Fermi level back."], "on_the_method": {"known_error": "This sort of defect wasn't checked systematically, but donors' levels deeper than 0.1 eV were 0.4 eV from measured ones on average, and anion vacancies' 0.6 eV; formation energies were 0.5 eV off for Schottky and Frenkel pairs, nearly all in halides, and a like calculation of neutral oxygen vacancies was 0.8 eV off."}}, "run_times": {"this_property": ["Our DFT code, r²SCAN single point (58 atoms, 24 k-points): 20 s on 16 vCPUs (Intel Xeon).", "Our DFT code, HSE06 single point with band energies (58 atoms, 12 k-points, bands at 1 k-point): 8.8 min on 32 vCPUs (Intel Xeon).", "Our DFT code, r²SCAN single point with band energies (58 atoms, 30 k-points, bands at 4 k-points): 28 s on 16 vCPUs (Intel Xeon).", "Our DFT code, r²SCAN DFPT Γ-point phonons, permittivity and Born charges with their ground state (58 atoms, 24 k-points, further k-points of its own for the field's response): 7.4 min on 16 vCPUs (Intel Xeon).", "pydefect, finite-size charge corrections, 10 runs: 2 to 4 s each on 4 vCPUs, summing to 26 s.", "Its runs, timed or not, include those on the perfect crystal, and any on an element, but not those behind its hull of competing phases."]}}